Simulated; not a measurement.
{"formula": "CaI2", "space_group": "P-3m1", "property": "relaxed structure and ground state", "method": {"name": "vdW-DF-cx", "program": "VASP 6.6.1", "in_general": "The crystal is relaxed with density functional theory in VASP, a plane-wave PAW code, using vdW-DF-cx, a nonlocal van der Waals functional, with spin. DFT starts from a learned potential's guess (PET-MAD or PET-OMat) where that lies near the starting structure, and from the starting structure too where the guess goes far. A few collinear magnetic orders are tried wherever a moment survives, and the relaxation keeps the starting symmetry unless such an order lowers it. All this is at 0 K, for perfectly ordered crystals, without zero-point energy, spin–orbit coupling or a Hubbard U. VASP gives the energies, forces and stresses, and our own optimiser moves the atoms and the cell, with the stress corrected for the finite cutoff.", "caveats": ["Spin–orbit coupling, which is left out, may narrow this gap. In our tests on 207 iodides, pooled over methods from PBE and r²SCAN to hybrids and G₀W₀, it took 0.2 eV off the gap in the median, and up to 0.5."]}, "structure": {"cell": {"a": 4.436, "c": 6.982}, "sites": [["Ca", "1a", 0, 0, 0], ["I", "2d", "1/3", "2/3", 0.2547]], "relaxed_in": "vdW-DF-cx", "starting_structure": "a calculated one from the Materials Project", "before_relaxation": {"space_group": "P-3m1", "cell": {"a": 4.529, "c": 7.21}, "sites": [["Ca", "1a", 0, 0, 0], ["I", "2d", "1/3", "2/3", 0.2443]]}}, "values": {"volume_Å3_per_atom": 39.66, "density_g_per_cm3": 4.1, "formation_energy_eV_per_atom": -1.659, "band_gap_eV": 3.46, "least_direct_gap_eV": 4.21, "magnetic_order": "none"}, "measured": ["Measured at an unlisted temperature: a = 4.480 Å and c = 6.960 Å (Wyckoff, Crystal Structures, volume 1, 1963; COD 9009097). The relaxed volume is 1.6% smaller. Only the cell is compared, since that entry's coordinates are uncertain."], "notes_on_the_results": {"notes": ["Relaxed CaI₂: space group P-3m1, 3 atoms in the primitive cell, 39.66 Å³ per atom, 4.10 g/cm³", "Neighbours: Ca has 6 I at 3.12 Å [CaI₆ octahedron]. I has 3 Ca at 3.12 Å.", "The strongest bonds, judged by their lengths, form layers, and the shortest contact between those is I–I at 4.28 Å.", "Formation energy: −1.659 eV per atom, from fcc Ca (space group Fm-3m) and solid I₂ (space group Cmce).", "Magnetism: no moments survive from a start with parallel spins.", "Band gap (vdW-DF-cx): 3.46 eV, indirect, from Γ to M. The least direct gap is 4.21 eV, at a point near k = (0, 0.32, 0.16). Spin–orbit coupling, which is left out, may narrow this gap. In our tests on 207 iodides, pooled over methods from PBE and r²SCAN to hybrids and G₀W₀, it took 0.2 eV off the gap in the median, and up to 0.5. Here k is in the reciprocal axes of the conventional cell."]}, "run_times": {"this_calculation": ["VASP, vdW-DF-cx single point (3 atoms, 48 k-points, spin-polarised, light settings): 20 s on 16 vCPUs (Intel Xeon).", "The learned potential PET-OMat, finite-difference Hessian to precondition DFT's relaxation, 2 runs (3 atoms): 9 to 10 s each on 4 vCPUs (AMD EPYC).", "VASP, vdW-DF-cx relaxation, 2 runs (3 atoms): 77 s (240 k-points, 3 steps) and 3.0 min (48 k-points, 5 steps) on 16 vCPUs (AMD EPYC).", "VASP, vdW-DF-cx single point with band energies (3 atoms, 100 k-points, bands at 101 k-points): 30 s on 16 vCPUs (Intel Xeon).", "Together these used 84 vCPU-minutes."]}}